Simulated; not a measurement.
{"subject": "Diffusion of one Mn adatom on monolayer 1T-ZrS₂", "series": ["Adatoms on monolayer 1T-ZrS₂, in which the adatom changes", "Mn adatoms on free-standing monolayers, in which the monolayer changes"], "substrate": "The cell has Zr₁₆S₃₂ and one adatom, in 14.71 × 14.71 Å at 60°, and is 18.4 Å high. The sheet is free-standing, with no atom held, and its unstrained r²SCAN+rVV10 lattice constant is 3.678 Å. The clean slab was relaxed in each semilocal method, also from one random shake, which found nothing lower by over 0.02 eV.", "method": {"r²SCAN+rVV10": "Plane-wave PAW in the DFT code, with a cutoff of 510 eV (the middle of a smooth one), 2 × 2 k-points centred on Γ, Gaussian smearing of 0.01 eV extrapolated to zero, and a dipole correction. Spin is collinear, with a free moment. Each site and saddle is converged to 0.03 eV/Å on DFT's own forces, and each saddle's DFT curvature along its path is negative or nearly zero, unless a doubt says otherwise. Forces had an SCF tolerance of 1e-6 eV an atom, which is looser than the default. Each energy had the default, and the program's search for lower electronic states.", "rev-vdW-DF2": "Converged in the same way at its own lattice constant (-0.4%), with a cutoff of 420 eV. Its points began at r²SCAN+rVV10's, and it had no search of its own for other sites or paths.", "PBEsol": "Converged in the same way at its own lattice constant (-1.2%), with a cutoff of 420 eV. Its points began at r²SCAN+rVV10's, and it had no search of its own for other sites or paths.", "HSE06+D3(BJ)": "Single points on r²SCAN+rVV10's structures, at 420 eV, with the search for lower electronic states. D3 has its published weights, under which its coefficients can jump along a path, so the barriers are HSE06's without it. Only each route's highest saddle was repeated.", "search": "The learned potential PET-OMat-S v1.0.0, corrected to this case's 14 r²SCAN+rVV10 points, proposed the structures. From 8 unlike places it found 2 sites and traced 2 paths between sites. Exchange with the surface's atoms isn't covered. Every energy here is DFT's, but which sites a saddle joins, and the stability of each point in other directions, rest on that corrected potential.", "left_out": "The energies have no zero-point or thermal part, and no spin–orbit coupling. The cell is neutral, and the surface has no defects but those named."}, "known_errors": ["Against 87 measured barriers on flat faces, mostly of metals, r²SCAN+rVV10's median error is 26% (0.08 eV), more often too high than too low, which misses our mark of 20%. Between cases that share an adatom or a substrate and differ by over 0.1 eV, it has the right order in 169 of 186 pairs, with a mean error of 47% of the mean difference. The measurements have errors too, and those of different laboratories sometimes differ severalfold. Only 9 of them aren't on metals (Ge(001), Si(001), TiO2(110), graphene), and there the median error is 31% (0.09 eV), or 26% in PBEsol.", "Against 26 measured adsorption energies of metal atoms, nearly all on metals, r²SCAN+rVV10's median error is 26% (0.53 eV; always guessing the measured median gives 15%), and it binds too strongly in 21. That misses our mark of 10%.", "A harder search from other starts, begun on another potential, was made for 10 random cases of this sort. It changed 1 of 8 barriers by over 0.03 eV (+0.03 eV), and 1 more had a value in only one of the searches. Rearranged structures are only met by chance, and it met one over 0.1 eV below the usual search's lowest in none of those cases. In one its lowest site was 0.4 eV (15%) higher.", "In 5 random cases on sheets, a wider cell changed barriers by a mean of 0.01 eV (2% of their mean size) and at most 0.02 eV, and adsorption energies by a mean of 0.03 eV (1% of their mean size) and at most 0.08 eV. In 1 case the larger cell gave no barrier."], "meanings": "An adsorption energy is from the clean slab and the free atom, and is negative where the atom binds. A barrier for hopping is the highest saddle on the lowest route that was found from the adatom's lowest site to a copy of it, less that site's energy. A structure counts as rearranged, and not as a site, if an atom of the slab has left its place, or if the adatom lies over 2 Å below where it would touch the slab from above (by covalent radii).", "doubts": ["Some of these results are doubtful; see the notes after them."], "energies_eV": {"barrier for hopping, in the easiest direction": {"r²SCAN+rVV10": 0.667, "HSE06": 0.595}, "adsorption energy": {"r²SCAN+rVV10": -2.866, "HSE06+D3(BJ)": -2.443}}, "agreement_between_methods": ["The barrier for hopping spans 0.316 eV among these 4 methods, or 43% of their mean size.", "The adsorption energy spans 1.348 eV among these 4 methods, or 44% of their mean size.", "They agree on the sign of each energy that more than one of them gives."], "rates_per_second": {"about": "At 25, 100, 250 and 400 °C, for crossing one copy of that saddle from the site that its barrier counts from, by transition-state theory with no tunnelling or recrossing. Every method takes r²SCAN+rVV10's prefactors, which treat the adatom alone, on a held slab, as a quantum harmonic oscillator. The prefactors haven't been checked against measurements, and an error of 0.1 eV in a barrier changes a rate 49-fold at 25 °C and 5.6-fold at 400 °C.", "hopping, in the easiest direction": {"prefactor": "4.2e12, 4.2e12, 4.2e12, 4.2e12 (from vibrations of 4.2, 6.2 and 6.9 THz at the site, and 5.5 and 7.8 THz across the saddle)", "r²SCAN+rVV10": "2.2e1, 4.1e3, 1.6e6, 4.2e7", "rev-vdW-DF2": "1.1e0, 3.6e2, 2.8e5, 1.1e7", "PBEsol": "1.7e-3, 2.1e0, 7.0e3, 6.3e5", "HSE06": "3.7e2, 3.9e4, 7.7e6, 1.5e8", "fastest_over_slowest": "2.2e5, 1.9e4, 1.1e3, 2.3e2"}}, "routes_in_r²SCAN+rVV10": {"barrier for hopping, in the easiest direction": "Routes of this height span the whole plane. On the corrected potential one of them has 2 moves, of 2.2 and 2.1 Å, and advances by (3.7, 0.0) Å."}, "sites_and_saddles_in_r²SCAN+rVV10": {"lowest site": {"place": "the site above a chalcogen of the lower plane", "nearest_neighbours_A": "2 S at 2.27, 1 S at 2.31, 1 Zr at 3.02, 2 Zr at 3.21", "height_over_the_clean_slab's_outermost_atom_A": 0.79, "most_displaced_atom_of_the_slab": "Zr, by 0.12 Å", "adatom's_Bader_charge_e": 1.03, "adatom's_Hirshfeld_moment_muB": 4.0, "cell's_moment_muB": 3.0, "atoms_around_the_adatom_A": "Mn 0.00 0.00 0.00; S -1.82 -1.16 -0.72; S 0.10 2.15 -0.72; S 1.89 -1.09 -0.74; Zr -1.78 1.03 -2.21; Zr 1.94 1.05 -2.33; Zr 0.06 -2.21 -2.33; S 0.04 -0.02 -3.68"}, "saddle of the hop": {"energy_over_the_lowest_site_eV": 0.667, "place": "1.0 Å from the site above Zr", "nearest_neighbours_A": "2 S at 2.24, 1 Zr at 2.83", "height_over_the_clean_slab's_outermost_atom_A": 1.06, "most_displaced_atom_of_the_slab": "Zr, by 0.15 Å", "adatom's_Bader_charge_e": 0.99, "adatom's_Hirshfeld_moment_muB": 4.2, "cell's_moment_muB": 4.0, "adatom's_rough_share_of_the_motion_along_the_path": 0.92, "atoms_around_the_adatom_A": "Mn 0.00 0.00 0.00; S -1.05 1.67 -1.07; S 0.92 -1.75 -1.07; Zr 0.87 0.50 -2.65; S 2.61 1.51 -1.03; S -2.73 -1.58 -1.03; Zr -2.88 0.49 -2.59; Zr -1.02 -2.74 -2.59; S -1.00 -0.58 -3.99"}, "other site 1": {"energy_over_the_lowest_site_eV": 0.22, "place": "the site above Zr", "nearest_neighbours_A": "3 S at 2.34, 1 Zr at 2.72", "height_over_the_clean_slab's_outermost_atom_A": 1.0, "most_displaced_atom_of_the_slab": "Zr, by 0.29 Å", "adatom's_Bader_charge_e": 1.02, "adatom's_Hirshfeld_moment_muB": 4.13, "cell's_moment_muB": 4.0, "atoms_around_the_adatom_A": "Mn 0.00 0.00 0.00; S 0.00 -2.11 -1.01; S -1.83 1.06 -1.01; S 1.83 1.06 -1.01; Zr 0.00 0.00 -2.72; S -3.64 -2.10 -0.99; S 3.64 -2.10 -0.99; S 0.00 4.21 -0.99"}}, "clean_surface": {"band_edges_on_a_Γ_centred_3x3_mesh_from_the_vacuum_eV": {"r²SCAN+rVV10": [-6.8, -5.26], "HSE06+D3(BJ)": [-7.11, -5.08]}, "the_same_at_the_k_points_of_the_adatom's_runs,_which_can_miss_the_edges": {"r²SCAN+rVV10": [-6.8, -5.27], "HSE06+D3(BJ)": [-7.11, -5.08]}}, "free_atom": {"moment_muB": {"r²SCAN+rVV10": 5.0, "rev-vdW-DF2": 5.0, "PBEsol": 5.0, "HSE06+D3(BJ)": 5.0}}, "notes_on_the_results": {"doubts": ["In r²SCAN+rVV10 the lowest site, saddle of the hop and other site 1 have partly filled or nearly touching levels, so the energy and moment there may depend on the cell and the k-mesh, and no polaron was sought.", "For the saddle of the hop, the program warned in HSE06+D3(BJ) of changed filling.", "For the lowest site and saddle of the hop, the program warned in HSE06+D3(BJ) of excitonic instability.", "For the saddle of the hop, the program warned in HSE06+D3(BJ) that the state's uneven filling of the k-points may be an artefact of exact exchange.", "In HSE06+D3(BJ) the lowest site and saddle of the hop have partly filled or nearly touching levels, so the energy and moment there may depend on the cell and the k-mesh, and no polaron was sought."]}, "run_times": ["r²SCAN+rVV10 scan of a sheet's lattice constant in the DFT code (3 atoms): 15 s on 8 vCPUs (AMD EPYC).", "r²SCAN+rVV10 relaxation of a clean slab (48 atoms): 91 s on 16 vCPUs (AMD EPYC).", "search for sites and paths on the learned potential PET-OMat-S v1.0.0 (49 atoms): 75 s on 8 vCPUs (AMD EPYC).", "r²SCAN+rVV10 single points that steer the search in the DFT code, 3 runs (49 atoms): 13 to 18 s each on one H100.", "search for sites and paths on the learned potential PET-OMat-S v1.0.0, corrected to the DFT points so far, 2 runs (49 atoms): 76 to 128 s each on 8 vCPUs (AMD EPYC, Intel Xeon).", "r²SCAN+rVV10 points that settle a minimum, and its search for lower states, in the DFT code, 2 runs (49 atoms): 29 to 33 s each on one H100.", "r²SCAN+rVV10 points that settle a saddle, and its search for lower states, in the DFT code (49 atoms): 36 s on one H100.", "r²SCAN+rVV10 single point of a clean slab, with the search for lower states, in the DFT code (48 atoms): 120 s on 16 vCPUs (AMD EPYC).", "r²SCAN+rVV10 states of a free atom in the DFT code (1 atoms): 39 s on 8 vCPUs (AMD EPYC).", "r²SCAN+rVV10 single point of a clean slab, for its band edges, in the DFT code (48 atoms): 8 s on one H200.", "r²SCAN+rVV10 single points for the adatom's vibrations in the DFT code, 2 runs (49 atoms): 21 to 22 s each on one H100.", "rev-vdW-DF2 scan of a sheet's lattice constant in the DFT code (3 atoms): 20 s on 8 vCPUs (AMD EPYC).", "rev-vdW-DF2 relaxation of a clean slab, 2 runs (48 atoms): 13 to 60 s each on 16 vCPUs (AMD EPYC).", "rev-vdW-DF2 single point of a clean slab, with the search for lower states, in the DFT code (48 atoms): 45 s on 16 vCPUs (AMD EPYC).", "rev-vdW-DF2 states of a free atom in the DFT code (1 atoms): 22 s on 8 vCPUs (AMD EPYC).", "rev-vdW-DF2 points that settle a minimum, and its search for lower states, in the DFT code, 2 runs (49 atoms): 24 to 44 s each on one H100.", "rev-vdW-DF2 points that settle a saddle, and its search for lower states, in the DFT code (49 atoms): 28 s on one H100.", "PBEsol scan of a sheet's lattice constant in the DFT code (3 atoms): 11 s on 8 vCPUs (AMD EPYC).", "PBEsol relaxation of a clean slab, 2 runs (48 atoms): 12 to 39 s each on 16 vCPUs (AMD EPYC).", "PBEsol single point of a clean slab, with the search for lower states, in the DFT code (48 atoms): 30 s on 16 vCPUs (AMD EPYC).", "PBEsol states of a free atom in the DFT code (1 atoms): 10 s on 8 vCPUs (AMD EPYC).", "PBEsol points that settle a minimum, and its search for lower states, in the DFT code, 2 runs (49 atoms): 40 to 42 s each on one H100.", "PBEsol points that settle a saddle, and its search for lower states, in the DFT code (49 atoms): 33 s on one H100.", "HSE06+D3(BJ) single point of a clean slab, with the search for lower states, in the DFT code (48 atoms): 27 s on one H200.", "HSE06+D3(BJ) states of a free atom in the DFT code (1 atoms): 39 s on 8 vCPUs (Intel Xeon).", "HSE06+D3(BJ) single point of a clean slab, for its band edges, in the DFT code (48 atoms): 14 s on one H200.", "HSE06+D3(BJ) single points, with the search for lower states, in the DFT code (49 atoms): 67 s on one H100."]}